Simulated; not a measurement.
{"property": "binding energies and charge levels of a defect pair", "host": "wurtzite AlN", "formula": "AlN", "space_group": "P6_3mc", "defect": "Y on a site of Al next to an interstitial N", "symbol": "Y_Al–N_i", "method": "The defects' values and the gaps are calculated by DFT, and not measured. The main ones are the hybrid HSE06's, with PBE0's and r²SCAN's beside them where those were obtained. The program is the DFT code, a plane-wave PAW code, at 420 eV, with one mean-value k-point in each supercell. In every functional the cell is held at r²SCAN's lattice, and the host's sites and the distances between them are r²SCAN's. At each charge r²SCAN relaxed many starts in the small cell (sites, bonds made or broken, spins and random moves), and the best of those in the main cell. HSE06 then relaxed the best few at the charges that might be stable, with further starts where a carrier might settle on one atom. PBE0, whose gap is wider, relaxed HSE06's lowest states again. Charged cells have Kumagai and Oba's correction (Phys. Rev. B 89, 195205), by our own code, with the static permittivity. Band edges are the perfect crystal's in the same functional, a hybrid's from a coarse mesh plus r²SCAN's change to a fine one, and they aren't shifted to the measured gap. As a check of the size, r²SCAN's lowest structures were relaxed again in the large cell. There is no spin–orbit coupling, dispersion term or vibrational energy. Each run's spin is collinear and fixed. Open shells with no net spin were tried only on dangling bonds in a covalent crystal, or where some moments had turned over by themselves. Holes on separate anions were mostly tried only with parallel spins, so their net spin is undecided.", "known_error": "Against 60 measured levels of pairs, most of them in Si and none a deep one in an oxide, this method's HSE06 missed by 0.09 eV on average and by at most 0.42, so close levels or spins may be in the wrong order, and 14 of the 60 came out metastable or at or beyond a band's edge. Against 18 measured binding energies HSE06 missed by 0.21 eV on average and by at most 0.74, nearly always binding too strongly. Other functionals' values weren't checked against measurements. Levels in wide-gap oxides and nitrides are probably less sure, since they move with the share of exact exchange. The large cell moved about 95% of r²SCAN's levels and bindings by 0.09 eV or less, though it tends to move a layered host's further. Searching 61 defects again, with three times the random moves, found a lower state in HSE06 for 5 of them, by 0.2 to 0.5 eV, and at 7 of 183 stable charges.", "definitions": "The two parts are nearest neighbours of their kinds of site, and an interstitial lies beside its partner or on an atom beside it. A binding energy is the separate parts' energy less the pair's, so it's positive where they attract. At a fixed charge the parts share it in the cheapest way that their counted states allow, which may leave a hole (h⁺) or an electron (e⁻) to the crystal. At a given Fermi level each has its own stable charge, and electrons come and go at that level. A neutral defect is the lowest of its neutral state and its charged ones with their carriers given to the crystal, at the band's edge or self-trapped. Each charge has the lowest sites, shape and spin that were found for it, so a level may join states on unlike sites. Levels are thermodynamic. Stable charges, structures and unlabelled values are HSE06's. A level at or just beyond an edge is of a localised state, and may lie inside the real gap, above all where HSE06's is too narrow. Another functional's values are for the same charges, from its own valence band, and may lie outside its own gap. They're left out where no such state was obtained in it, or its lowest isn't counted. A state isn't counted if a carrier has over 30% of its weight spread on the far half of the atoms, so shallow, hydrogen-like levels are missing, and such a donor or acceptor shows as charged across the gap. Nor is one in which the host breaks down at an extreme charge, by joining its anions with more holes than the parts bring or by further atoms leaving their sites, though most that have a milder charge's shape do count, as do most pairs with v_O at +2. Such states weren't searched in full. A state's energy is its cell's less the perfect cell's, with its electrons exchanged at the valence band's top and no reservoir for its atoms. Its nearest atoms are in Å from its middle. An atom's moment is the spin in its share of the cell, which can be a neighbour's dangling bond's. A small v is a vacancy.", "notes_with_values_in_HSE06_unless_they_name_another_method": [], "band_gap_eV": {"HSE06": 5.6, "PBE0": 6.32, "r2SCAN": 4.88}, "binding_energies": {"at_fixed_charge": [{"reaction": "Y_Al(+1) + N_i(+2) → Y_Al–N_i(+3)", "binding_eV": {"HSE06": 0.3, "PBE0": 0.3, "r2SCAN": 0.22, "r2SCAN_in_the_large_cell": 0.24}}, {"reaction": "Y_Al(0) + N_i(+2) → Y_Al–N_i(+2)", "binding_eV": {"HSE06": 0.2, "PBE0": 0.19, "r2SCAN": 0.3, "r2SCAN_in_the_large_cell": 0.33}}, {"reaction": "Y_Al(0) + N_i(+1) → Y_Al–N_i(+1)", "binding_eV": {"HSE06": 0.06, "PBE0": 0.06, "r2SCAN": 0.06, "r2SCAN_in_the_large_cell": 0.09}}, {"reaction": "Y_Al(0) + N_i(0) → Y_Al–N_i(0)", "binding_eV": {"HSE06": 0.45, "PBE0": 0.46, "r2SCAN": 0.48, "r2SCAN_in_the_large_cell": 0.5}}, {"reaction": "Y_Al(0) + N_i(-1) → Y_Al–N_i(-1)", "binding_eV": {"HSE06": 0.55, "PBE0": 0.55, "r2SCAN": 0.54, "r2SCAN_in_the_large_cell": 0.57}}, {"reaction": "Y_Al(0) + N_i(-3) → Y_Al–N_i(-3)", "binding_eV": {"HSE06": 0.92, "PBE0": 0.92, "r2SCAN": 0.93, "r2SCAN_in_the_large_cell": 0.98}}], "by_fermi_level_in_HSE06": [{"fermi_level": "the valence band's top", "reaction": "Y_Al(+1) + N_i(+3) + e⁻ → Y_Al–N_i(+3)", "binding_eV": {"HSE06": 0.2}}, {"fermi_level": "mid-gap", "reaction": "Y_Al(0) + N_i(-1) → Y_Al–N_i(-1)", "binding_eV": {"HSE06": 0.55}}, {"fermi_level": "the conduction band's bottom", "reaction": "Y_Al(0) + N_i(-3) → Y_Al–N_i(-3)", "binding_eV": {"HSE06": 0.92}}], "between_neutral_defects_in_HSE06": {"binding_eV": {"HSE06": 0.45}, "with_their_carriers_in_the_crystal": []}}, "stable_charges_in_HSE06": [3, 2, 1, 0, -1, -3], "charge_transition_levels": [{"transition": "(+3/+2)", "above_valence_band_eV": {"HSE06": 0.21, "PBE0": 0.59, "r2SCAN": -0.31, "r2SCAN_in_the_large_cell": -0.34}, "below_conduction_band_in_HSE06_eV": 5.39}, {"transition": "(+2/+1)", "above_valence_band_eV": {"HSE06": 0.66, "PBE0": 1.02, "r2SCAN": 0.22, "r2SCAN_in_the_large_cell": 0.2}, "below_conduction_band_in_HSE06_eV": 4.94}, {"transition": "(+1/0)", "above_valence_band_eV": {"HSE06": 1.83, "PBE0": 2.21, "r2SCAN": 1.28, "r2SCAN_in_the_large_cell": 1.29}, "below_conduction_band_in_HSE06_eV": 3.76}, {"transition": "(0/-1)", "above_valence_band_eV": {"HSE06": 2.62, "PBE0": 2.99, "r2SCAN": 2.08, "r2SCAN_in_the_large_cell": 2.07}, "below_conduction_band_in_HSE06_eV": 2.98}, {"transition": "(-1/-3)", "above_valence_band_eV": {"HSE06": 4.83, "PBE0": 5.21, "r2SCAN": 4.21, "r2SCAN_in_the_large_cell": 4.22}, "below_conduction_band_in_HSE06_eV": 0.77}], "levels_of_metastable_charges_between": [{"transition": "(-1/-2)", "above_valence_band_eV": {"HSE06": 5.49, "r2SCAN": 4.72}, "below_conduction_band_in_HSE06_eV": 0.11}, {"transition": "(-2/-3)", "above_valence_band_eV": {"HSE06": 4.17, "r2SCAN": 3.7}, "below_conduction_band_in_HSE06_eV": 1.43}], "parts_alone": {"Y_Al": {"stable_charges_in_HSE06": [1, 0], "charge_transition_levels": [{"transition": "(+1/0)", "above_valence_band_eV": {"HSE06": 0.12, "PBE0": 0.48, "r2SCAN": -0.23, "r2SCAN_in_the_large_cell": -0.25}, "below_conduction_band_in_HSE06_eV": 5.48}], "levels_at_or_just_beyond_an_edge_in_HSE06": [{"transition": "(0/-1)", "above_valence_band_eV": {"HSE06": 5.86, "PBE0": 6.24, "r2SCAN": 5.24, "r2SCAN_in_the_large_cell": 5.26}, "below_conduction_band_in_HSE06_eV": -0.26, "below_conduction_band_in_PBE0_eV": 0.08}]}, "N_i": {"stable_charges_in_HSE06": [3, 2, 1, 0, -1, -3], "charge_transition_levels": [{"transition": "(+3/+2)", "above_valence_band_eV": {"HSE06": 0.1, "PBE0": 0.47, "r2SCAN": -0.53, "r2SCAN_in_the_large_cell": -0.49}, "below_conduction_band_in_HSE06_eV": 5.5}, {"transition": "(+2/+1)", "above_valence_band_eV": {"HSE06": 0.52, "PBE0": 0.89, "r2SCAN": -0.03, "r2SCAN_in_the_large_cell": -0.04}, "below_conduction_band_in_HSE06_eV": 5.08}, {"transition": "(+1/0)", "above_valence_band_eV": {"HSE06": 2.23, "PBE0": 2.6, "r2SCAN": 1.7, "r2SCAN_in_the_large_cell": 1.7}, "below_conduction_band_in_HSE06_eV": 3.37}, {"transition": "(0/-1)", "above_valence_band_eV": {"HSE06": 2.71, "PBE0": 3.09, "r2SCAN": 2.13, "r2SCAN_in_the_large_cell": 2.14}, "below_conduction_band_in_HSE06_eV": 2.89}, {"transition": "(-1/-3)", "above_valence_band_eV": {"HSE06": 5.01, "PBE0": 5.4, "r2SCAN": 4.4, "r2SCAN_in_the_large_cell": 4.42}, "below_conduction_band_in_HSE06_eV": 0.58}], "levels_of_metastable_charges_between": [{"transition": "(-2/-3)", "above_valence_band_eV": {"HSE06": 4.2, "r2SCAN": 3.72}, "below_conduction_band_in_HSE06_eV": 1.39}]}}, "states": [{"method": "HSE06", "charge": 4, "stable_for_fermi_levels_eV": null, "net_spin_μB": 1, "structure": "One N lies between the sites, with 2 N at 1.23 to 1.36 Å, 1 Al at 1.97 Å and 1 Y at 2.72 Å. One Y lies on a 4-fold site of Al, with 6 N at 2.13 to 3.04 Å. Those two atoms are 2.72 Å apart. Of the host's other atoms, these have drawn together: Al–Al from 3.07 to 2.54 Å, N–Al from 3.08 to 1.98 Å and Al–N from 3.08 to 2.13 Å. Of the host's other atoms, these have drawn apart: Al–N from 1.89 to 2.87 Å and Al–N from 1.90 to 3.13 Å. Its largest moments, in μB, are 0.45 on N and 0.30 on N.", "energy_eV": {"HSE06": -3692.981}, "of_which_Kumagai_Oba_correction_eV": 3.716}, {"method": "HSE06", "charge": 3, "stable_for_fermi_levels_eV": [0.0, 0.21], "net_spin_μB": 0, "structure": "One N lies between the sites, with 2 N at 1.24 to 1.38 Å, 1 Al at 1.89 Å and 1 Y at 2.75 Å. One Y lies on a 4-fold site of Al, with 6 N at 2.13 to 3.05 Å. Those two atoms are 2.75 Å apart. Of the host's other atoms, these have drawn together: N–Al from 3.08 to 2.20 Å and Al–N from 3.08 to 2.21 Å. Of the host's other atoms, these have drawn apart: Al–N from 1.89 to 2.83 Å and Al–N from 1.90 to 3.12 Å.", "energy_eV": {"HSE06": -3693.847}, "of_which_Kumagai_Oba_correction_eV": 2.256, "nearest_atoms": ["N 0.78 0.96 -0.60", "Y -0.78 -0.96 0.60", "N 1.07 -0.25 -0.54", "N 0.65 1.49 -1.87", "Al 0.66 2.20 0.82", "N -0.89 -3.00 -0.01", "N -2.59 0.01 0.00", "N -0.89 -1.00 2.77", "Al 0.74 -0.32 -2.54", "N 2.31 2.71 0.14", "Al 2.33 2.65 -1.74", "N -0.98 2.70 0.14", "Al 0.66 1.69 -4.98"], "next_state_found": {"method": "HSE06", "higher_by_eV": {"HSE06": 0.09}, "net_spin_μB": 0, "structure": "One Y lies on a 4-fold site of Al, with 6 N at 2.11 to 2.93 Å. One N lies 0.88 Å from a 4-fold site of N, with 1 N at 1.12 Å, 1 Al at 1.96 Å and 1 Y at 2.47 Å. Those two atoms are 2.47 Å apart. Of the host's other atoms, these have drawn together: Al–Al from 3.07 to 2.56 Å and Al–N from 3.08 to 2.04 Å. Of the host's other atoms, these have drawn apart: Al–N from 1.89 to 2.91 Å and N–Al from 1.90 to 2.54 Å."}}, {"method": "HSE06", "charge": 2, "stable_for_fermi_levels_eV": [0.21, 0.66], "net_spin_μB": 1, "structure": "One Y lies on a 4-fold site of Al, with 6 N at 2.11 to 3.10 Å. One N lies 0.88 Å from a 4-fold site of N, with 1 N at 1.18 Å, 1 Al at 1.88 Å and 1 Y at 2.35 Å. Those two atoms are 2.35 Å apart. Of the host's other atoms, these have drawn together: N–Al from 3.08 to 2.14 Å. Of the host's other atoms, these have drawn apart: Al–N from 1.90 to 2.97 Å. Its largest moments, in μB, are 0.52 on N and 0.28 on N.", "energy_eV": {"HSE06": -3693.634}, "of_which_Kumagai_Oba_correction_eV": 1.163, "nearest_atoms": ["N -0.75 0.59 -0.69", "Y 0.75 -0.59 0.69", "N -1.32 0.63 0.35", "Al -0.77 0.28 -2.54", "N 2.50 0.41 0.05", "N 0.78 -2.61 0.04", "N 0.76 -0.58 2.84", "N -0.80 2.17 -2.45", "Al -0.82 2.48 0.93"], "next_state_found": {"method": "HSE06", "higher_by_eV": {"HSE06": 0.3}, "net_spin_μB": 1, "structure": "One Y lies 0.35 Å from a 4-fold site of Al, with 6 N at 2.12 to 2.60 Å. One N lies 0.65 Å from a 4-fold site of N, with 1 N at 1.17 Å, 2 Al at 1.99 Å and 1 Y at 2.60 Å. Those two atoms are 2.60 Å apart. Of the host's other atoms, these have drawn apart: Al–N from 1.89 to 2.60 Å and Al–N from 1.89 to 2.60 Å. Its largest moments, in μB, are 0.56 on N and 0.26 on N."}}, {"method": "HSE06", "charge": 1, "stable_for_fermi_levels_eV": [0.66, 1.83], "net_spin_μB": 2, "structure": "One Y lies on a 4-fold site of Al, with 6 N at 2.14 to 2.64 Å. One N lies 0.65 Å from a 4-fold site of N, with 1 N at 1.25 Å, 2 Al at 1.89 to 1.95 Å and 1 Y at 2.38 Å. Those two atoms are 2.38 Å apart. Of the host's other atoms, these have drawn apart: Al–N from 1.89 to 2.75 Å. Its largest moments, in μB, are 0.93 on N and 0.68 on N.", "energy_eV": {"HSE06": -3692.974}, "of_which_Kumagai_Oba_correction_eV": 0.39, "nearest_atoms": ["Y 0.02 -0.32 -1.15", "N -0.02 0.32 1.15", "N 0.32 -0.87 1.07", "Al -1.75 0.81 1.72", "Al 1.79 0.78 1.71", "N 1.83 0.74 -1.54", "N -1.78 0.75 -1.55", "N 0.04 -2.43 -1.55"], "next_state_found": {"method": "HSE06", "higher_by_eV": {"HSE06": 0.04}, "net_spin_μB": 2, "structure": "One Y lies 0.30 Å from a 4-fold site of Al, with 6 N at 2.14 to 2.63 Å. One N lies 0.64 Å from a 4-fold site of N, with 1 N at 1.24 Å, 2 Al at 1.90 to 1.93 Å and 1 Y at 2.40 Å. Those two atoms are 2.40 Å apart. Of the host's other atoms, these have drawn apart: Al–N from 1.89 to 2.67 Å. Its largest moments, in μB, are 0.96 on N and 0.66 on N."}}, {"method": "HSE06", "charge": 0, "stable_for_fermi_levels_eV": [1.83, 2.62], "net_spin_μB": 1, "structure": "One Y lies on a 4-fold site of Al, with 6 N at 2.16 to 2.86 Å. One N lies 0.73 Å from a 4-fold site of N, with 1 N at 1.34 Å, 2 Al at 1.79 to 1.91 Å and 1 Y at 2.29 Å. Those two atoms are 2.29 Å apart. Of the host's other atoms, these have drawn apart: Al–N from 1.89 to 2.87 Å. Its largest moments, in μB, are 0.40 on N and 0.39 on N.", "energy_eV": {"HSE06": -3691.139}, "of_which_Kumagai_Oba_correction_eV": 0, "nearest_atoms": ["N 0.29 -0.22 1.08", "Y -0.29 0.22 -1.08", "N -0.37 0.95 1.08", "Al -0.19 -1.87 1.57", "Al 1.44 1.22 1.57", "N -2.06 1.30 -1.67", "N 1.51 1.27 -1.64", "N -0.24 -1.87 -1.67", "N 1.38 -2.59 0.91"], "next_state_found": {"method": "HSE06", "higher_by_eV": {"HSE06": 0.05}, "net_spin_μB": 1, "structure": "One Y lies on a 4-fold site of Al, with 6 N at 2.16 to 2.86 Å. One N lies 0.73 Å from a 4-fold site of N, with 1 N at 1.34 Å, 2 Al at 1.79 to 1.90 Å and 1 Y at 2.29 Å. Those two atoms are 2.29 Å apart. Of the host's other atoms, these have drawn apart: Al–N from 1.89 to 2.85 Å. Its largest moments, in μB, are 0.40 on N and 0.39 on N."}}, {"method": "HSE06", "charge": -1, "stable_for_fermi_levels_eV": [2.62, 4.83], "net_spin_μB": 0, "structure": "One Y lies on a 4-fold site of Al, with 6 N at 2.17 to 2.83 Å. One N lies 0.78 Å from a 4-fold site of N, with 1 N at 1.47 Å, 2 Al at 1.76 to 1.87 Å and 1 Y at 2.18 Å. Those two atoms are 2.18 Å apart. Of the host's other atoms, these have drawn apart: Al–N from 1.89 to 2.90 Å.", "energy_eV": {"HSE06": -3688.521}, "of_which_Kumagai_Oba_correction_eV": 0.029, "nearest_atoms": ["N 0.30 -0.25 1.02", "Y -0.30 0.25 -1.02", "N -0.43 1.02 1.02", "Al -0.23 -1.79 1.68", "Al 1.33 1.19 1.60", "N 1.52 1.31 -1.56", "N -2.13 1.33 -1.58", "N -0.29 -1.88 -1.58", "N 1.34 -2.60 1.04"]}, {"method": "HSE06", "charge": -2, "stable_for_fermi_levels_eV": null, "net_spin_μB": 1, "structure": "One N lies between the sites, with 3 Al at 1.78 to 1.96 Å, 1 N at 2.08 Å and 1 Y at 2.33 Å. One Y lies on a 4-fold site of Al, with 5 N at 2.18 to 2.33 Å. Those two atoms are 2.33 Å apart. Of the host's other atoms, these have drawn together: Al–N from 3.08 to 1.99 Å. Of the host's other atoms, these have drawn apart: Al–N from 1.90 to 3.09 Å. Its largest moments, in μB, are 0.43 on N and 0.39 on N.", "energy_eV": {"HSE06": -3683.032}, "of_which_Kumagai_Oba_correction_eV": 0.423}, {"method": "HSE06", "charge": -3, "stable_for_fermi_levels_eV": [4.83, 5.6], "net_spin_μB": 0, "structure": "One Y lies on a 4-fold site of Al, with 5 N at 2.13 to 2.39 Å. One N lies between the sites, with 5 Al at 2.00 to 2.02 Å, 1 Y at 2.13 Å and 3 N at 2.28 to 2.39 Å. Those two atoms are 2.13 Å apart. Of the host's other atoms, these have drawn together: Al–N from 3.08 to 2.21 Å.", "energy_eV": {"HSE06": -3678.866}, "of_which_Kumagai_Oba_correction_eV": 1.185, "nearest_atoms": ["Y -0.77 0.45 -0.58", "N 0.77 -0.45 0.58", "Al 2.20 -1.26 1.71", "Al 0.79 -2.14 -0.50", "Al -0.60 -1.31 1.77", "Al 2.24 0.40 -0.51", "Al 0.84 1.19 1.77", "N 0.97 1.51 -1.41", "N -0.81 -1.60 -1.41", "N -2.59 1.51 -1.36", "N 2.63 0.61 1.38", "N 0.81 -2.58 1.38", "N -0.99 0.59 1.80"], "next_state_found": {"method": "HSE06", "higher_by_eV": {"HSE06": 0.16}, "net_spin_μB": 0, "structure": "One N lies between the sites, with 4 Al at 1.73 to 1.89 Å. One N lies between the sites, with 4 Al at 1.78 to 2.08 Å and 1 Y at 2.22 Å. One Y lies on a 4-fold site of Al, with 5 N at 2.18 to 2.26 Å. A 4-fold site of N is empty, 1.00 Å from the N, 1.53 Å from the N and 3.46 Å from the Y."}}], "search": {"charges_tried": [-5, -4, -3, -2, -1, 0, 1, 2, 3, 4, 5], "r2SCAN_relaxations_in_the_small_cell": 693, "r2SCAN_relaxations_in_the_main_cell": 85, "HSE06_relaxations": 40}, "host_crystal": {"lattice": "relaxed in r²SCAN", "primitive_cell_Å": ["3.1066 0.0000 0.0000", "-1.5533 2.6904 0.0000", "0.0000 0.0000 4.9785"], "atoms_Å": ["Al 0.0000 1.7936 0.0010", "Al 1.5533 0.8968 2.4902", "N 0.0000 1.7936 1.9008", "N 1.5533 0.8968 4.3900"], "static_permittivity_in_r2SCAN_xx_yy_zz": [7.7, 7.7, 9.1], "supercells": {"small": {"atoms": 72, "nearest_image_Å": 9.6}, "main": {"atoms": 160, "nearest_image_Å": 12.4, "matrix": [[-4, 0, 0], [1, -2, 2], [2, 5, 0]], "k_point": [0.188, 0.145, 0.25]}, "large": {"atoms": 320, "nearest_image_Å": 15.9}}}, "run_times": ["search of many r²SCAN relaxations, four at a time, in the small cell, 15 runs (72 to 73 atoms): 343 to 1,271 s each on 16 vCPUs (AMD EPYC, Intel Xeon).", "r²SCAN relaxation, in the main cell, 86 runs: 26 to 294 s each on 8 vCPUs (AMD EPYC, Intel Xeon).", "HSE06 band edges, in the primitive cell (4 atoms): 8 s on 32 vCPUs (AMD EPYC).", "r²SCAN band edges, in the primitive cell, 2 runs (4 atoms): 6 to 10 s each on 32 vCPUs (AMD EPYC).", "HSE06 relaxation, in the main cell, 41 runs: 5 to 15 s each on one H100.", "r²SCAN relaxation, in the large cell: 29 s on 32 vCPUs (AMD EPYC).", "r²SCAN relaxation, in the large cell, 6 runs: 5 to 9 s each on one H100.", "PBE0 relaxation, in the main cell, 7 runs: 4 to 9 s each on one H100.", "PBE0 band edges, in the primitive cell (4 atoms): 9 s on 32 vCPUs (AMD EPYC)."]}